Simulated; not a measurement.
{"fragment": "O", "formula": "O", "covered_by": "Br*, 7 in the cell, or 6.3 a nm²", "face": "Mo(321)", "about": "Part of a network of reactions for the thermal atomic layer deposition of Mo on itself. The slab was cut from the crystal at rev-vdW-DF2's lattice (a = 3.149 Å), and is 8.2 Å thick, with its lowest 45% of atoms held. It has narrow (110) terraces, between close-packed steps. In rev-vdW-DF2's tests of this slab with Cl, CO and an adatom, a finer k-mesh than the energies' moved an energy of adsorption by up to 0.02 eV (0.9%), a wider cell (where the site was the same) by 0.010 eV (0.5%), and more held layers by 0.007 eV (0.4%), where the percentages are of those energies' mean size.", "method": "Plane-wave PAW DFT in our DFT code. rev-vdW-DF2 made the structures and vibrations, from starts that learned potentials proposed, and r²SCAN+rVV10, optB88-vdW and RPBE are single points on those structures. optB88-vdW is close kin to rev-vdW-DF2, so their agreement shows little. RPBE has no dispersion, so it binds large fragments too weakly, to the slab and to each other. A star marks what is adsorbed. Energies are electronic, with no zero-point energy unless they say so. PET-MAD ran with D3 dispersion. The slab is Mo66, with its lowest 30 atoms held, in a cell of 1.11 nm² by 25 Å, with a dipole correction. Its k-mesh is 2×2 shifted for structures and 3×3 for energies, which are extrapolated from a Gaussian smearing of 0.2 eV. Each energy had a search for lower electronic states. rev-vdW-DF2's also tested for a magnet, and the other methods have spin only where it found one. In a bond or a structure the slab's atoms are marked (s) and the layer's (l), and z is from the slab's highest atom under the layer alone. Atoms count as bonded within 1.22 times the sum of their covalent radii plus 0.1 Å, and hollows of different stacking aren't told apart. Wavenumbers are with the slab held still, so by the reduced mass the stretch of a bond to one of its atoms is too low, by up to about half where that atom is much the lighter. The layer is held still too, so the stretch of a heavy atom's bond to one of its light atoms can be several times too low. The layer's copies are spectators, and whatever the equation names is added to them. Every structure has that same count, which stay whole on the slab but are arranged anew, and its energy is taken against the layer alone, as its own search arranged it, which needn't be the lowest way. What is added can squeeze the spectators into the rest of a small cell, which can cost more than on a wide face at this coverage. Only a metal atom that is added, bare or in a complex, may bond to spectators, and not if one of its ligands is their like. Any other bond to one counts as another species, and so as another step. Whether such a layer would form, or last at a process's temperature, isn't tested here.", "the_layer_alone_in_rev-vdW-DF2": {"copies_by_their_bonds": {"Br to 3 Mo": 4, "Br to 2 Mo": 3}}, "known_errors": ["Against 9 binding energies of H, O and small molecules on Ru, Rh and Ir, derived from measurements, the mean absolute error was 0.33 eV (29% of the mean size) in rev-vdW-DF2, 0.49 (43%) in r²SCAN+rVV10, 0.33 (29%) in optB88-vdW and 0.29 (25%) in RPBE. In rev-vdW-DF2, all of them were too strong. RPBE's error is mostly that of NH₃ and two alkanes, which it binds too weakly or not at all. In rev-vdW-DF2, 7 differences between them of over 0.2 eV (0.61 on average) were 25% off, and 100% had the right sign. So rev-vdW-DF2 missed our pass mark (0.2 eV and 25%, with differences under 50% off and 85% right in sign). Trends between faces are barely tested. No measured case had a halogen, a precursor or a large ligand, or was on Mo or a compound.", "That check is of clean faces. Among spectators only two values were checked, water's binding among O on Ru and CO's barrier to burning among O on Rh (with 0.44 of a layer, against the measured 0.5), and the mean absolute error was 0.18 eV (20% of the mean size) in rev-vdW-DF2, 0.33 (37%) in r²SCAN+rVV10, 0.18 (21%) in optB88-vdW and 0.27 (30%) in RPBE. These are too few for a pass.", "A lower arrangement may exist. A fragment that is no step's reactant has seldom had such a start.", "Of 161 random states and tops on covered faces, a search twice as long from another seed found one lower by over 0.1 eV for 29 (18%), by 1.12 eV at most, and only a higher one for 25. It found one for 1 of the 2 that had none.", "In 14 random cases with no spin in the narrower cells, VASP's r²SCAN+rVV10 gave the saddles' heights over their two ends within 0.008 eV of this program's on average (1.0% of their mean size), and 0.04 eV at worst."], "search": "The learned potential PET-MAD relaxed 68 starts, and then 32 changes to the lowest. Some were set aside, as it bonded to a spectator (4 starts). Another learned potential relaxed the lowest again. DFT relaxed 5 of the proposed structures.", "reaction": "H2O(g) → O* + H2(g)", "its_energy_eV": {"covered": {"rev-vdW-DF2": -1.4, "r²SCAN+rVV10": -1.51, "optB88-vdW": -1.48, "RPBE": -0.96, "range": "0.55 eV, 41% of their mean size (0.11 eV without RPBE)", "signs": "agree"}, "clean": {"rev-vdW-DF2": -1.82, "r²SCAN+rVV10": -1.94, "optB88-vdW": -1.89, "RPBE": -1.43}}, "rise_from_the_clean_face_eV": {"rev-vdW-DF2": 0.42, "r²SCAN+rVV10": 0.43, "optB88-vdW": 0.41, "RPBE": 0.46, "range": "0.05 eV, 12% of their mean size (0.02 eV without RPBE)", "signs": "agree"}, "in_rev-vdW-DF2": {"bonded": "O to 3 Mo", "bonded_on_the_clean_face": "O to 3 Mo", "bonds_to_the_slab_Å": {"O1–Mo(s)": [1.99, 2.06, 2.06]}, "bader_charge_e": -1.06, "work_function_eV": {"the_layer_alone": 4.72, "with_it": 4.8}, "wavenumbers_cm-1": "356 399 505", "to_the_nearest_spectators_Å": ["O1–Br(l) 3.32", "O1–Br(l) 3.98", "O1–Br(l) 4.01"], "structure_Å": "O1 0.00 0.00 0.06; Mo(s) -1.09 -0.77 -1.50; Mo(s) 1.88 -0.20 -0.78; Mo(s) -0.10 1.77 -0.84; Br(l) 2.82 0.20 1.80; Br(l) -3.47 -0.16 2.00; Br(l) 0.49 -3.52 1.91"}, "run_times": ["a search for a fragment's layers with the learned potential PET-MAD (80 atoms): 1,200 s on 16 vCPUs (AMD EPYC).", "anneals by molecular dynamics, and relaxations with a learned potential, and not DFT (73 atoms): 96 s on one shared H100.", "relaxations with a learned potential, and not DFT, 2 runs (73 to 74 atoms): 1 to 2 s each on one shared H100.", "rev-vdW-DF2 relaxation of a slab in our DFT code, 9 runs (73 to 74 atoms): 56 to 113 s each on 16 vCPUs (AMD EPYC, Intel Xeon).", "rev-vdW-DF2 single point on a slab in our DFT code, with a search for lower electronic states, 3 runs (73 to 74 atoms): 28 to 516 s each on 16 vCPUs (AMD EPYC).", "a search for a fragment's poses with the learned potential PET-MAD (67 atoms): 57 s on 16 vCPUs (AMD EPYC).", "a search for a fragment's poses among spectators with the learned potential PET-MAD (74 atoms): 187 s on 16 vCPUs (Intel Xeon).", "r²SCAN+rVV10 single point on a slab in our DFT code, with a search for lower electronic states, 2 runs (73 to 74 atoms): 178 to 254 s each on 16 vCPUs (AMD EPYC, Intel Xeon).", "optB88-vdW single point on a slab in our DFT code, with a search for lower electronic states, 2 runs (73 to 74 atoms): 58 to 67 s each on 16 vCPUs (AMD EPYC).", "RPBE single point on a slab in our DFT code, with a search for lower electronic states, 2 runs (73 to 74 atoms): 41 to 48 s each on 16 vCPUs (AMD EPYC).", "rev-vdW-DF2 force constants of an adsorbate by finite differences in our DFT code (74 atoms): 107 s on 16 vCPUs (AMD EPYC)."]}